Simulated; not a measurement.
{"property": "capture of carriers at a defect's level", "host": "wurtzite AlN", "formula": "AlN", "space_group": "P6_3mc", "defect": "B on a site of Al next to Be on a site of Al", "symbol": "B_Al–Be_Al", "level": "(+1/0)", "method": "Every value is calculated by DFT, and not measured, in our plane-wave PAW DFT code. Each is under its method's name: the screened hybrid HSE06; DD-r²SCAN, which is r²SCAN with a share of 1/ε∞ = 0.236 of unscreened exact exchange; the middle-range hybrid HISS; or plain r²SCAN, whose gap is too narrow. The cell has 160 sites, on r²SCAN's lattice, with one mean-value k-point and smooth cutoffs centred on 480 eV (HSE06 and HISS) and 510 eV (DD-r²SCAN and r²SCAN). Each charge's start came from a search of many sites, shapes and spins in r²SCAN and HSE06, on an earlier build. HSE06 relaxed those starts. To find two states that a downhill path joins, one charge's structure is then given the other charge and relaxed. Each method relaxed both states at those spins, and followed each along the line through the minima, with closed shells kept unpolarised. Lower electronic states were searched for at both minima's structures, and not at the other points. The points take a looser SCF tolerance than the default, which moved a test's energy by under 0.2 meV. Where the carrier leaves its orbital on the defect, the difference of the two curves is extended as a straight line. Levels have Kumagai and Oba's correction (Phys. Rev. B 89, 195205), and count from that method's own band edges. The ions beyond the cell are added, as a second vibration that a point charge displaces, to the relaxation energies, Huang–Rhys factors, light, barriers and cross-sections. Cross-sections follow Alkauskas, Yan and Van de Walle (Phys. Rev. B 90, 075202), on each method's anharmonic curves. All take HSE06's electron–phonon coupling with the bands within 26 meV of the edge, uncorrected for the cell's charge, and a point charge's Sommerfeld factor at HSE06's harmonic mean mass. That analysis is by our own code. There is no spin–orbit coupling, dispersion term, vibrational entropy or narrowing of the gap by vibrations.", "lab_check": {"result": "This kind missed most of the marks that were set before it was compared with measurements. Only its levels passed. The figures are HSE06's, mostly for Si, Ge and GaN, and no gate oxide or silicon nitride was checked.", "levels": "Passed in HSE06 and DD-r²SCAN, and missed in the other two. 55 of 57 were found, and missed by 0.13 eV on average (10% of the gap), and by up to 0.67. DD-r²SCAN's missed by 0.13, HISS's by 0.18 and r²SCAN's by 0.28. Differences within a host missed by 0.14 eV, which is 90% of their mean size, though those over 0.2 eV had the right sign in 93% of pairs. The only three in oxides (Ga₂O₃ and ZnO) were all about 0.4 eV too shallow (34 to 71% of their depth). HSE06's gaps of GaN and AlN are 8% too narrow, and the other hybrids' 5 to 16% too wide. Oxides' gaps may be further off.", "relaxation_energies": "Missed. 20 were too large by 0.17 eV on average (53% of the measured mean), as an offset and not a factor, and the other hybrids' were larger still. In GaN about 0.07 eV of that comes from how the measured ones are defined. Changes within a host were good to 28%, and those over 0.1 eV had the right sign in 96% of pairs. Ten phonon energies were 37% too low, largely as they leave out the ions beyond the cell.", "light": "Missed. All 16 energies were too low, by 0.45 eV on average (17%; DD-r²SCAN's missed by 12% and HISS's by 11%) and by up to 1.3 in ZnO, though changes over 0.2 eV within a host all had the right sign. Ten widths in GaN were within 11% on average, but their order was unreliable.", "cross_sections": "Missed badly. 30 of 44 got a value. The 16 that release under three times their relaxation energy were off by a median factor of 10, and by up to 10⁵. The other 14 were off by a median factor of about 6,000, and by up to 10¹⁰ or more, nearly all too low, as were all 7 at attractive centres.", "barriers": "Missed. The cross-sections' own had a value for only 11, which missed by 0.02 eV on average, or as much as their size. Of the 16 classical barriers on the curves, 8 were under 0.1 eV, and the rest were 0.12 to 2.3 eV. So a high barrier or a small cross-section here doesn't show that the real capture is slow."}, "known_error": "A random sample, of 69 levels of 25 defects, was repeated in HSE06 in a cell about twice as large, at one k-point. In gaps over 2 eV the levels moved by 0.3% of the gap on average, the relaxation energies by 1.5% of their mean and the barriers by 5% of theirs. In narrower gaps those were 1.3%, 7% and 27%, the last mostly in a few cases. Cross-sections typically moved under twofold, but at worst by over 10⁵ (in Ge). By the later, fuller set of those repeats, about one in nine distances between the minima, and one in seven Huang–Rhys factors, moved by 10% or more. Searching 26 crossings in all coordinates changed their barriers by about 20% of their mean, and lowered 5 by over 0.1 eV. In a small cell, VASP's HSE06 repeated 172 sums of the two relaxation energies to 0.3% of their mean in the wider gaps, and to 0.5% in the narrower. In one more it ended in another electronic state, and was 55% higher. A barrier that rests on an extended curve is rough. Searching 61 defects again, with three times the random moves, found a lower state at 7 of their 183 stable charges (4%).", "definitions": "Q is the mass-weighted distance along the straight line from the higher charge's minimum (x = 0) to the lower's (x = 1). A charge's relaxation energy is its energy at the other's structure above its own minimum. Its phonon energy is from the cell's curvature along Q about that minimum, and its Huang–Rhys factor counts the phonons in its relaxation. A barrier on the curves is the least classical energy at which the two states meet, with the carrier at its band's edge. Tunnelling or a crossing off the line can make a real activation energy far lower, and a repulsive centre's field adds to it. Marcus's is (released − λ)²/4λ, for the mean relaxation energy λ, where the two are within twofold. A capture is inverted if it releases more than the final charge's relaxation energy. Light's energies are vertical ones, between the level and that band's edge. They're given where they lie in the gap and both charges keep the carrier on the defect, and don't show that it glows. A width is at half height, for a Gaussian. It takes one vibration along the line for all those in the cell, and so is narrower than they would give wherever soft and stiff ones both take part. A cross-section is for direct capture by many phonons alone, into one final structure, and is the coefficient over √(3kT/m), with the density-of-states mass. It leaves out capture through excited or hydrogen-like states, other vibrations, Auger capture and light, so a real one can be far larger. The carrier is taken to be in its band, though many oxides trap holes by themselves. A host's atom between the sites, with an empty site beside it, has sometimes just swung aside by about 1 Å, with its bonds whole. A small v is a vacancy.", "notes_with_values_in_HSE06_unless_they_name_another_method": ["Some of these results are doubtful; see the notes after them."], "band_gap_eV": {"HSE06": 5.59, "DD-r²SCAN": 6.65, "HISS": 6.62, "r²SCAN": 4.91}, "level_above_valence_band_eV": {"HSE06": 0.58, "DD-r²SCAN": 1.16, "HISS": 1.09, "r²SCAN": 0.1}, "distance_between_the_minima_u½Å": {"HSE06": 1.92, "DD-r²SCAN": 1.91, "HISS": 1.94, "r²SCAN": 1.79}, "longest_move_of_an_atom_Å": {"HSE06": 0.36, "DD-r²SCAN": 0.36, "HISS": 0.36, "r²SCAN": 0.34}, "part_of_each_relaxation_energy_from_ions_beyond_the_cell_eV": 0.2, "states": [{"charge": 1, "net_spin_μB": 2, "structure_in_HSE06": "One B lies 0.48 Å from a 4-fold site of Al, with 3 N at 1.50 to 1.51 Å. One Be lies 0.46 Å from a 4-fold site of Al, with 3 N at 1.69 to 1.71 Å. Those two atoms are 3.30 Å apart.", "relaxation_is_a_rough_one_from_an_extended_curve_in": "HSE06 and r²SCAN", "relaxation_energy_eV": {"HSE06": 1.07, "DD-r²SCAN": 1.22, "HISS": 1.36, "r²SCAN": 0.83}, "phonon_energy_meV": {"HSE06": 50, "DD-r²SCAN": 53, "HISS": 54, "r²SCAN": 48}, "Huang_Rhys_factor": {"HSE06": 19.0, "DD-r²SCAN": 21.0, "HISS": 23.0, "r²SCAN": 15.0}}, {"charge": 0, "net_spin_μB": 1, "structure_in_HSE06": "One B lies 0.53 Å from a 4-fold site of Al, with 3 N at 1.49 to 1.56 Å. One Be lies on a 4-fold site of Al, with 4 N at 1.78 to 2.03 Å. Those two atoms are 2.85 Å apart.", "relaxation_energy_eV": {"HSE06": 0.96, "DD-r²SCAN": 1.05, "HISS": 1.1, "r²SCAN": 0.82}, "phonon_energy_meV": {"HSE06": 49, "DD-r²SCAN": 50, "HISS": 50, "r²SCAN": 48}, "Huang_Rhys_factor": {"HSE06": 17.0, "DD-r²SCAN": 19.0, "HISS": 20.0, "r²SCAN": 15.0}}], "electron_capture": {"reaction": "B_Al–Be_Al(+1) + e⁻ → B_Al–Be_Al(0)", "centre": "attractive", "energy_released_eV": {"HSE06": 5.01, "DD-r²SCAN": 5.49, "HISS": 5.53, "r²SCAN": 4.81}, "barrier_rests_on_an_extended_curve_in": "HSE06, DD-r²SCAN, HISS and r²SCAN", "barrier_on_the_curves_eV": {"HSE06": "over 2.5", "DD-r²SCAN": "over 2.5", "HISS": "over 2.5", "r²SCAN": "over 2.5"}, "Marcus's_barrier_eV": {"HSE06": "over 2.5", "DD-r²SCAN": "over 2.5", "HISS": "over 2.5", "r²SCAN": "over 2.5"}, "emitted_light_eV": {"HSE06": 4.05, "DD-r²SCAN": 4.44, "HISS": 4.43, "r²SCAN": 3.99}, "its_width_at_0_K_eV": {"HSE06": 0.49, "DD-r²SCAN": 0.53, "HISS": 0.54, "r²SCAN": 0.46}, "doubts_on_the_cross_section": "In HSE06 the capture releases over three times its relaxation energy, where one vibration gives far too little, and other routes usually take over. An attractive centre often captures much faster through its hydrogen-like states.", "direct_multiphonon_cross_section_at_300_K_cm²": {"HSE06": "under 1e-24", "DD-r²SCAN": "under 1e-24", "HISS": "under 1e-24", "r²SCAN": "under 1e-24"}, "in_HSE06": {"coupling_eV_per_u½Å": 0.0084, "coupling_taken_at": "B_Al–Be_Al(+1)", "Sommerfeld_factor_at_300_K": 11.0}}, "hole_capture": {"reaction": "B_Al–Be_Al(0) + h⁺ → B_Al–Be_Al(+1)", "centre": "neutral", "energy_released_eV": {"HSE06": 0.58, "DD-r²SCAN": 1.16, "HISS": 1.09, "r²SCAN": 0.1}, "barrier_rests_on_an_extended_curve_in": "DD-r²SCAN and r²SCAN", "barrier_on_the_curves_eV": {"HSE06": 0.07, "DD-r²SCAN": 0.0, "HISS": 0.02}, "Marcus's_barrier_eV": {"HSE06": 0.05, "DD-r²SCAN": 0.0, "HISS": 0.0, "r²SCAN": 0.16}, "absorbed_light_that_frees_the_carrier_eV": {"HSE06": 1.54, "DD-r²SCAN": 2.21, "HISS": 2.19, "r²SCAN": 0.91}, "direct_multiphonon_cross_section_at_300_K_cm²": {"HSE06": 1.5e-16, "DD-r²SCAN": 1.1e-15, "HISS": 7.4e-16, "r²SCAN": 1.5e-18}, "its_range_among_the_hybrids_in_decades": 0.9, "in_HSE06": {"coupling_eV_per_u½Å": 0.012, "coupling_taken_at": "B_Al–Be_Al(+1)", "Sommerfeld_factor_at_300_K": 1.0, "coefficient_at_300_K_cm³_per_s": 1.4e-09, "cross_section_cm²": {"150 K": 1.5e-16, "450 K": 1.6e-16}, "its_activation_energy_near_300_K_eV": 0.0}}, "agreement_between_methods": {"the_level_lies": {"in the gap's lower half": "HSE06, DD-r²SCAN, HISS and r²SCAN"}, "the_lower_barrier_on_the_curves_is": {"the hole's": "HSE06, DD-r²SCAN, HISS and r²SCAN"}, "the_electron's_capture_is": {"inverted": "HSE06, DD-r²SCAN, HISS and r²SCAN"}, "the_hole's_capture_is": {"not inverted": "HSE06, DD-r²SCAN, HISS and r²SCAN"}, "range_of_λ_among_the_hybrids_as_percent_of_its_mean": 19}, "atoms_in_HSE06": {"orbital_that_takes_the_carrier": "By Löwdin's projections at x = 0.5 and one k-point, which can make like atoms differ, it has 60% on N2 (mostly p) and 6% on N3 (mostly p), and 3% on the half of the atoms that is furthest from the defect.", "bonds_and_near_distances_that_change_most_Å_from_+1_to_0": ["N2–Be1 2.681 → 2.026", "N2–N7 2.98 → 3.19", "N4–Be1 1.694 → 1.805", "N6–Be1 1.708 → 1.795", "N5–Be1 1.701 → 1.779", "N2–Al1 1.993 → 1.924", "Al2–N2 2.003 → 1.941"], "columns": "atom | place at x = 0, in Å from the defect's middle | move to x = 1, in Å | moments at x = 0 and 1, in μB | Bader charges likewise", "nearest_atoms": ["B1 | -0.20 -1.00 -1.29 | 0.02 0.04 0.13 | 0.04 0.01 | 2.24 2.23", "Be1 | 0.20 1.00 1.29 | 0.01 -0.33 -0.16 | 0.01 0.00 | 1.71 1.72", "N1 | 0.15 0.33 -1.88 | 0.01 0.02 0.00 | 0.03 0.01 | -2.40 -2.41", "N2 | 0.17 -1.40 0.11 | -0.02 0.24 0.17 | 0.71 0.03 | -1.74 -2.38", "N3 | -1.19 -1.96 -1.91 | 0.02 0.02 0.05 | 0.06 0.01 | -2.38 -2.41", "N4 | 0.21 0.62 2.94 | 0.00 -0.04 -0.01 | 0.01 0.00 | -2.48 -2.48", "N5 | 1.69 1.45 0.58 | 0.03 0.00 -0.02 | 0.02 0.00 | -2.47 -2.48", "N6 | -1.27 1.47 0.58 | -0.02 -0.01 -0.02 | 0.02 0.00 | -2.48 -2.47", "N7 | 2.02 -2.25 -2.07 | 0.00 0.00 0.00 | 0.70 0.70 | -1.75 -1.76", "Al1 | -1.40 -2.11 1.10 | 0.07 0.03 -0.03 | 0.03 0.00 | 2.48 2.48", "Al2 | 1.80 -2.12 1.04 | -0.08 0.07 -0.02 | 0.02 0.00 | 2.48 2.48"]}, "curves_in_HSE06": {"columns": "x | Q in u½Å | the cell's energy in eV above its own minimum, of B_Al–Be_Al(+1) | of B_Al–Be_Al(0). Brackets mark a point that the curve leaves out, as one charge's electrons are changing their state there or before it, and a dash one that wasn't obtained.", "points": ["-1.52 | -2.91 | 2.584 | –", "-1.11 | -2.12 | 1.392 | –", "-0.72 | -1.39 | 0.601 | (1.984)", "-0.36 | -0.70 | 0.150 | 1.304", "0.00 | 0.00 | 0.000 | 0.759", "0.25 | 0.48 | 0.067 | 0.450", "0.50 | 0.96 | 0.257 | 0.213", "0.75 | 1.44 | 0.530 | 0.058", "1.00 | 1.92 | (0.766) | 0.000", "1.40 | 2.68 | (0.943) | 0.213", "1.64 | 3.15 | – | 0.677", "1.85 | 3.55 | – | 1.490", "2.03 | 3.89 | – | 2.703"]}, "host_crystal": {"primitive_cell_Å": ["3.1071 0.0000 0.0000", "-1.5536 2.6908 0.0000", "0.0000 0.0000 4.9789"], "supercell_matrix": [[-4, 0, 0], [1, -2, 2], [2, 5, 0]], "nearest_image_Å": 12.4, "means_over_directions_in_r²SCAN": {"optical_permittivity": 4.24, "static_permittivity": 8.23, "mean_longitudinal_optical_phonon_meV": 113}, "masses_of_one_band_and_valley_in_HSE06": {"electron": {"density_of_states": 0.3, "harmonic_mean": 0.3}, "hole": {"density_of_states": 1.6, "harmonic_mean": 0.64}}}, "notes_on_the_results": {"notes_with_values_in_HSE06_unless_they_name_another_method": ["The search for starts, in HSE06 or r²SCAN, met a state well under its own lowest B_Al–Be_Al(+1), at this charge or another, in which the host had rearranged further or another defect had formed. That state wasn't taken as a start.", "In the search for starts B_Al–Be_Al(+1) had another spin within 0.1 eV, so its spin is undecided.", "This B_Al–Be_Al(0) lies 0.31 eV above the lowest that was found at that charge, and so is metastable. The level between the two charges' lowest states is at 0.27 eV from the valence band's edge.", "In DD-r²SCAN the carrier changes its orbital on the defect between the minima. The curves keep to one orbital, so barriers beyond that change are less sure."]}, "run_times": ["HSE06 relaxation and search for lower electronic states in our DFT code, 4 runs (160 atoms): 20 to 28 s each on one H100.", "HSE06 in our DFT code: both charges' relaxations, the points of both curves, and the searches for lower electronic states (160 atoms): 146 s on one H100.", "HSE06 relaxation of the perfect supercell, and band edges in the primitive cell, in our DFT code (160 atoms): 16 s on one H200.", "HSE06 electron–phonon couplings with the band edges in our DFT code (160 atoms): 112 s on one H100.", "DD-r²SCAN in our DFT code: both charges' relaxations, the points of both curves, and the searches for lower electronic states (160 atoms): 176 s on one H100.", "DD-r²SCAN relaxation of the perfect supercell, and band edges in the primitive cell, in our DFT code (160 atoms): 17 s on one H200.", "HISS in our DFT code: both charges' relaxations, the points of both curves, and the searches for lower electronic states (160 atoms): 190 s on one H100.", "HISS relaxation of the perfect supercell, and band edges in the primitive cell, in our DFT code (160 atoms): 34 s on one H200.", "r²SCAN in our DFT code: both charges' relaxations, the points of both curves, and the searches for lower electronic states (160 atoms): 626 s on 32 vCPUs (Intel Xeon 6975P-C).", "r²SCAN relaxation of the perfect supercell, and band edges in the primitive cell, in our DFT code (160 atoms): 12 s on one H200."]}